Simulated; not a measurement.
{"formula": "Mg4Pd5Au", "space_group": "P4/mmm", "property": "plasma frequency and Fermi velocity", "method": {"name": "r²SCAN", "program": "The DFT code and BoltzTraP2 26.3.1", "known_error": "In our tests on 28 metals, its plasma frequencies missed the measured ones by 13% in the median and were mostly too high, most of all in the magnets Fe and FeSn, at 1.7 and 2.6 times the measured."}, "notes": ["BoltzTraP2 interpolated the bands from 5655 irreducible k-points. The sums over the Fermi surface are at 300 K, without spin–orbit coupling. The plasma frequency is Drude's, unscreened. All electrons are taken to have one mean free path λ, which isn't calculated. Correlations that make electrons heavier are left out."], "values": {"plasma_frequency_eV": 5.58, "rms_fermi_velocity_1e5_m_per_s": 8.06, "resistivity_times_mean_free_path_1e-16_ohm_m2": 13.5, "lowest_plasma_frequency_eV": 4.35, "highest_plasma_frequency_eV": 6.11, "resistivity_times_mean_free_path_along_best_axis_1e-16_ohm_m2": 11.0, "resistivity_times_mean_free_path_along_worst_axis_1e-16_ohm_m2": 24.0}, "structure": {"cell": {"a": 3.21, "c": 15.327}, "sites": [["Mg", "2g", 0, 0, 0.0999], ["Mg", "2g", 0, 0, 0.3018], ["Pd", "1c", 0.5, 0.5, 0], ["Pd", "2h", 0.5, 0.5, 0.1988], ["Pd", "2h", 0.5, 0.5, 0.3942], ["Au", "1b", 0, 0, 0.5]], "relaxed_in": "r²SCAN", "starting_structure": "a calculated one from the Alexandria database"}, "ground_state": {"method": "r²SCAN", "program": "dft", "energy_above_hull_meV_per_atom": 39, "magnetic_order": "none"}, "notes_on_the_results": {"notes": ["The plasma frequency is 6.11 eV in the ab plane and 4.35 along c, with a root mean square of 5.58. On their own k-mesh, these sums have 0.29 states per eV and atom at the Fermi level.", "The resistivity times λ is 11.0 × 10⁻¹⁶ Ω m² in the ab plane and 24.0 along c, with a harmonic mean of 13.5."]}, "run_times": {"this_property": ["r²SCAN single point with band energies (10 atoms, 288 k-points, bands at 63 k-points): 16 s on 4 vCPUs (AMD EPYC).", "r²SCAN single point with band energies, 17 runs (10 atoms, 288 k-points): from 10 s (bands at 132 k-points) to 27 s (bands at 942 k-points) on 16 vCPUs (AMD EPYC), summing to 5.3 min.", "BoltzTraP2, band interpolation and Boltzmann transport, 5 runs (10 atoms, 10 bands): from 13 s (132 irreducible k-points) to 55 s (2,189 irreducible k-points) on 4 vCPUs (AMD EPYC), summing to 2.0 min.", "BoltzTraP2, band interpolation and Boltzmann transport (10 atoms, 10 bands, 5,655 irreducible k-points): 2.7 min on 32 vCPUs (AMD EPYC).", "Together these used 3.0 vCPU-hours."]}}